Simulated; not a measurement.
{"formula": "La2AuAl3", "space_group": "Fmmm", "property": "Bader charges", "method": {"name": "r²SCAN, with Bader's analysis of the density", "program": "our DFT code", "known_error": "In our tests on over 100 crystals, our DFT code's and VASP's mean charges of an element differed by 0.01 e in the median, and by about 0.3 e at most, in perchlorates, where our DFT code's match a calculation with all the electrons."}, "notes": ["Sites are numbered by element in the order of the structure's list, and are given only where an element's atoms differ by 0.05 e or more.", "A Bader charge is not an oxidation state: in a salt it's usually smaller, and in an alloy it also counts how the atoms share the space.", "Our own script averages the atoms' charges, and gives any maximum of the density on a bond between two like atoms of a non-metal or metalloid to those atoms.", "Electrons between the atoms, as in an electride, count as an atom's unless the density has a maximum there.", "The values leave out spin–orbit coupling."], "structure": {"cell": {"a": 8.244, "b": 9.142, "c": 15.848}, "sites": [["La", "8f", 0.25, 0.25, 0.25], ["La", "8g", 0.2407, 0, 0], ["Au", "8i", 0, 0, 0.1685], ["Al", "8i", 0, 0, 0.3347], ["Al", "16m", 0, 0.2481, 0.4163]], "relaxed_in": "r²SCAN", "starting_structure": "a calculated one from the Alexandria database"}, "values": {"mean_charges_e": {"La": 1.44, "Au": -2.18, "Al": -0.24}, "charges_of_unlike_sites_e": {"La1": 1.49, "La2": 1.4}, "mean_basin_volumes_Å3": {"La": 23.8, "Au": 34.0, "Al": 22.6}}, "ground_state": {"method": "r²SCAN", "program": "our DFT code", "energy_above_hull_meV_per_atom": 48, "magnetic_order": "none"}, "notes_on_the_results": {"notes": ["The remaining notes are on the crystal's structure and ground state.", "Another structure of this formula, one from Alexandria in space group P6_3/mmc, lies 10 meV per atom below the crystal."]}, "run_times": {"this_property": ["Our DFT code, r²SCAN single point with Bader charges (12 atoms, 288 k-points): 25 s on 4 vCPUs (AMD EPYC)."]}}